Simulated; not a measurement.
{"formula": "Pd2IrTe2", "space_group": "Ibam", "property": "Bader charges", "method": {"name": "r²SCAN, with Bader's analysis of the density", "program": "our DFT code", "known_error": "In our tests on over 100 crystals, our DFT code's and VASP's mean charges of an element differed by 0.01 e in the median, and by about 0.3 e at most, in perchlorates, where our DFT code's match a calculation with all the electrons."}, "notes": ["A Bader charge is not an oxidation state: in a salt it's usually smaller, and in an alloy it also counts how the atoms share the space.", "Our own script averages the atoms' charges, and gives any maximum of the density on a bond between two like atoms of a non-metal or metalloid to those atoms.", "Electrons between the atoms, as in an electride, count as an atom's unless the density has a maximum there.", "The values leave out spin–orbit coupling."], "structure": {"cell": {"a": 6.408, "b": 10.962, "c": 5.599}, "sites": [["Pd", "8j", 0.1388, 0.3913, 0], ["Ir", "4a", 0, 0, 0.25], ["Te", "8j", 0.2344, 0.1461, 0]], "relaxed_in": "r²SCAN", "starting_structure": "a calculated one from the Alexandria database"}, "values": {"mean_charges_e": {"Pd": -0.11, "Ir": -0.43, "Te": 0.32}, "mean_basin_volumes_Å3": {"Pd": 18.0, "Ir": 18.3, "Te": 22.0}}, "ground_state": {"method": "r²SCAN", "program": "our DFT code", "energy_above_hull_meV_per_atom": 75, "magnetic_order": "none"}, "run_times": {"this_property": ["Our DFT code, r²SCAN single point with Bader charges (10 atoms, 576 k-points): 11 s on 16 vCPUs (AMD EPYC)."]}}